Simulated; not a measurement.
{"formula": "Ca2LuNbO6", "space_group": "P2_1/c", "property": "band gap under pressure", "method": {"name": "r²SCAN, from cells of slightly less and more volume with the shape and atoms relaxed, at 0 K", "program": "dft", "known_error": "In our tests of r²SCAN on nine mostly stiff crystals without moments, the gap's dE/d ln V was on average 1.0 eV from the measured one and its dE/dP 7 meV per GPa, though a soft crystal's error per GPa can be many times that."}, "notes": ["The remaining notes are on the crystal's structure and ground state.", "In a wide-gap oxide of Ti, V, Nb, Ta, Mo or W, the gap in r²SCAN is typically 0 to 15% below the measured edge of absorption, by our tests."], "caution": "Some of these results are doubtful; see the notes after them.", "structure": {"cell": {"a": 5.552, "b": 5.766, "c": 9.719, "beta": 124.76}, "sites": [["Ca", "4e", 0.2623, 0.054, 0.7477], ["Lu", "2a", 0, 0, 0], ["Nb", "2d", 0.5, 0, 0.5], ["O", "4e", 0.1546, 0.0432, 0.2634], ["O", "4e", 0.2637, 0.6876, 0.0538], ["O", "4e", 0.3785, 0.213, 0.0617]], "relaxed_in": "r²SCAN", "starting_structure": "a calculated one from the Open Quantum Materials Database"}, "values": {"gap_slope_with_pressure_meV_per_GPa": 0.6, "gap_slope_with_log_volume_eV": -0.09, "least_direct_gap_slope_with_log_volume_eV": -0.09, "hydrostatic_bulk_modulus_GPa": 157}, "ground_state": {"method": "r²SCAN", "program": "dft", "energy_above_hull_meV_per_atom": 0, "band_gap_eV": 3.79, "magnetic_order": "none"}, "notes_on_the_results": {"notes": ["With 2% less and more volume (steps of 0.02 in ln V), and the shape and atoms relaxed, the pressure changes by +3.27 and −3.01 GPa, which is a bulk modulus of 157 GPa. Each 1% of volume changes a by 0.35%, b by 0.28% and c by 0.35%, and the angles too.", "The r²SCAN gap changes by 0 meV when squeezed and by −3 meV when stretched, so dE/d ln V is −0.09 eV and dE/dP is 0.6 meV per GPa. The two sides differ, so that slope is rough.", "The gap stays direct, so the least direct gap has nearly the same slope.", "A slope of under 1 eV in the volume is within the method's error, so even its sign is unsure.", "The remaining notes are on the crystal's structure and ground state.", "Learned potentials relaxed some other structures of this formula and put them higher, and DFT didn't calculate them, so one may still be lower."]}, "run_times": {"this_property": ["r²SCAN relaxation in a fixed cell, 7 runs (20 atoms, 150 k-points): from 13 s (1 step) to 29 s (4 steps) on 16 vCPUs (AMD EPYC), summing to 2.4 min.", "r²SCAN single point with band energies, 3 runs (20 atoms, 36 k-points, bands at 58 k-points): 10 to 24 s each on 16 vCPUs, summing to 47 s.", "Together these used 50 vCPU-minutes."]}}